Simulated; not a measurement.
{"formula": "BaAlBO4", "space_group": "Cm", "property": "lattice thermal conductivity", "of": {"temperature_K": 600}, "method": {"name": "the phonons' Boltzmann equation by relaxation times, with three-phonon and isotope scattering, and wave-like tunnelling between branches, on forces from r²SCAN", "program": "The DFT code and phono3py 4.13, with our own scripts for the force constants", "known_error": "In our tests near 300 K, some in PBEsol, crystals that were too anharmonic for this method or had imaginary modes came out at 0.3 to 4 times the measured value."}, "notes": ["The crystal is taken as perfectly ordered, and any mixing of its elements on one kind of site, as in a solid solution, would usually lower the conductivity, and greatly if their masses differ widely.", "An element's sites are numbered in the order in which the structure lists them.", "Wavevectors q are in the reciprocal axes of the conventional cell.", "The remaining notes are on the crystal's structure and ground state.", "The gap in r²SCAN is typically 20 to 30% too narrow, by our tests."], "caution": "Some of these results are doubtful; see the notes after them.", "structure": {"cell": {"a": 8.806, "b": 5.204, "c": 5.036, "beta": 124.73}, "sites": [["Ba", "2a", 0, 0, 0], ["Al", "2a", 0.4825, 0, 0.4853], ["B", "2a", 0.7306, 0, 0.2335], ["O", "2a", 0.5665, 0, 0.2445], ["O", "2a", 0.6664, 0, 0.8917], ["O", "4b", 0.3439, 0.2695, 0.3984]], "relaxed_in": "r²SCAN", "starting_structure": "a calculated one, made by putting other elements into a structure from the Materials Project or the Crystallography Open Database and relaxing it with the learned potential PET-OMat"}, "values": {"conductivity_W_per_m_K": null}, "ground_state": {"method": "r²SCAN", "program": "dft", "energy_above_hull_meV_per_atom": 26, "magnetic_order": "none"}, "notes_on_the_results": {"notes": ["The conductivity isn't settled, since the fitted force constants give imaginary phonons, among them one of 12i cm⁻¹ at q = (1, 0, 1/2) (in the Brillouin zone of Cm), with 84% of its kinetic energy on O (50% on O2 and 33% on O3), so the crystal may be unstable at 0 K in this method, though the error from the fit or the k-points can be as large in a soft mode.", "With the imaginary modes simply left out, phono3py gives 1.7 W/(m K) at 600 K, as a mean over directions, with principal values from 1.5 to 1.8. That is by relaxation times and tunnelling, and without four-phonon scattering. It may be far off, and counts as no value. In our test in DFT, five real crystals with modes of up to 110i cm⁻¹ came out at 0.3 to 1.9 times their measured conductivities.", "Its harmonic spectrum, by frozen waves, leaves it unsettled whether any mode is imaginary. The lowest came out at 15i cm⁻¹ at q = (1, 0, 1/2)."]}, "run_times": {"this_property": ["Drawing of randomly displaced supercells: 1 s on 4 vCPUs (AMD EPYC).", "r²SCAN single point, 210 runs: from 5 s (21 atoms, 9 k-points) to 20 s (35 atoms, 12 k-points) on 4 vCPUs (AMD EPYC), summing to 38 min.", "r²SCAN DFPT permittivity and Born charges with their ground state (7 atoms, 105 k-points, further k-points of its own for the field's response): 7 s on 4 vCPUs (Intel Xeon 6975P-C).", "phono3py, harmonic phonons, after a fit of force constants to given forces (7 atoms, 1,694 q-points): 67 s on 16 vCPUs (AMD EPYC).", "phono3py, phonon Boltzmann transport by relaxation times with three-phonon scattering, after a fit of force constants to given forces (7 atoms, 1,694 q-points): 5.9 min on 16 vCPUs (AMD EPYC).", "Together these used 4.4 vCPU-hours."]}}